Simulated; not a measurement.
{"series": "The Pd–Y system: Hall coefficients", "what_changes": "the structure, and the share of Y where the formulas differ", "about": "These values are gathered from the members' own records, and the series may have further members that aren't given here. A pair of members is compared in the methods that have both. The methods disagree on it if two put it in opposite orders, each by more than any stated margin, and it's otherwise too close to tell if one is within that margin. Signs are counted likewise. A percentage is null where the mean size is within the margin. Agreement between methods doesn't show that they're right.", "quantities": [{"quantity": "the mean weak-field Hall coefficient at 295 K, for equal mean free paths, in 1e-10 m³/C", "methods_and_checks": ["Plane-wave PAW DFT, on perfect crystals at zero pressure, some of which may really be disordered, or stable only at another pressure or temperature. The main method is r²SCAN. Every method takes the main one's 0 K lattice. The transport is semiclassical, and the scattering isn't calculated: all states are assumed to have equal paths. The mean is a third of the Hall tensor's trace, and is negative for electrons. Our Hall coefficients missed their lab check, which was fixed beforehand for equal paths. In 15 nonmagnetic compounds at room temperature, two of them silicides and none an aluminide, the main method's differed from the measured ones by a median 59%, with one sign wrong, and 5 of 14 elements' signs were wrong too. For equal times the compounds' differed by 57%, with no sign wrong. With the phonons' own scattering they differed by 39%, with no sign wrong, in the 14 that gave a value. Most of the measurements are of films or were read off figures, and three doubtful ones were left out. Other studies of three of our worst misses, which we looked for only afterwards, differ from those used by up to tenfold and lie nearer to ours, so these figures may overstate our errors up to twofold."], "members": [{"member": "YPd3 (Pm-3m)", "r²SCAN": 1.36, "PBEsol": 3.0, "LAK": 1.33, "HSE06": 1.27, "r²SCAN with spin–orbit coupling": 1.43}, {"member": "Y3Pd4 (R-3)", "note": "In HSE06 the program warned of a possible lower state, with a gap or unpaired spins, though true metals can get that warning too. None was searched for. The mean Hall coefficient's sign depends on the scattering: r²SCAN's for equal paths is the opposite of that for equal times, and so may be wrong. In r²SCAN its bands' parts of the mean Hall coefficient for equal paths nearly cancel, so unequal scattering could change even its sign. In LAK the Hall tensor's terms change sharply with energy, which our row of energies may not resolve, so at 295 K it may be 10% off or more.", "r²SCAN": 0.716, "PBEsol": 0.795, "LAK": 0.424, "HSE06": 2.37, "r²SCAN with spin–orbit coupling": 0.67}, {"member": "YPd (Cmcm)", "note": "In HSE06 the program warned of a possible lower state, with a gap or unpaired spins, though true metals can get that warning too. None was searched for. The mean Hall coefficient's sign depends on the scattering: r²SCAN's for equal paths is the opposite of that for equal times and the phonons' own scattering in r²SCAN and RPBE, and so may be wrong. In r²SCAN its bands' parts of the mean Hall coefficient for equal paths nearly cancel, so unequal scattering could change even its sign. In r²SCAN its ρλ differs 2.6-fold between directions, so a polycrystal's Hall coefficient can lie far from this mean.", "r²SCAN": 0.05, "PBEsol": 0.195, "LAK": 0.05, "HSE06": 0.199, "r²SCAN with spin–orbit coupling": 0.175}, {"member": "Y3Pd2 (R-3)", "note": "In r²SCAN the search couldn't confirm that it has no lower, magnetic state. In HSE06 the program warned of a possible lower state, with a gap or unpaired spins, though true metals can get that warning too. None was searched for. In r²SCAN its bands' parts of the mean Hall coefficient for equal paths nearly cancel, so unequal scattering could change even its sign. In LAK the Hall tensor's terms change sharply with energy, which our row of energies may not resolve, so at 295 K it may be 10% off or more.", "r²SCAN": -0.788, "PBEsol": -0.811, "LAK": -0.898, "HSE06": -0.575, "r²SCAN with spin–orbit coupling": -0.247}], "agreement": {"margin": 0.05, "all methods": {"on_each_member's_sign": {"agree": 3, "disagree": 0, "too_close_to_tell": 1}, "on_each_pair's_order": {"agree": 5, "disagree": 1}}, "PBEsol against r²SCAN": {"on_each_member's_sign": {"agree": 3, "disagree": 0, "too_close_to_tell": 1}, "on_each_pair's_order": {"agree": 6, "disagree": 0}, "mean_difference": 0.46, "mean_absolute_difference_as_percent_of_the_mean_size": 64.8, "mean_absolute_difference_in_changes_between_members_as_percent_of_their_mean_size": 71.1}, "LAK against r²SCAN": {"on_each_member's_sign": {"agree": 3, "disagree": 0, "too_close_to_tell": 1}, "on_each_pair's_order": {"agree": 6, "disagree": 0}, "mean_difference": -0.108, "mean_absolute_difference_as_percent_of_the_mean_size": 14.8, "mean_absolute_difference_in_changes_between_members_as_percent_of_their_mean_size": 13.4}, "HSE06 against r²SCAN": {"on_each_member's_sign": {"agree": 3, "disagree": 0, "too_close_to_tell": 1}, "on_each_pair's_order": {"agree": 5, "disagree": 1}, "mean_difference": 0.482, "mean_absolute_difference_as_percent_of_the_mean_size": 72.3, "mean_absolute_difference_in_changes_between_members_as_percent_of_their_mean_size": 74.5}, "r²SCAN with spin–orbit coupling against r²SCAN": {"on_each_member's_sign": {"agree": 3, "disagree": 0, "too_close_to_tell": 1}, "on_each_pair's_order": {"agree": 6, "disagree": 0}, "mean_difference": 0.172, "mean_absolute_difference_as_percent_of_the_mean_size": 26.8, "mean_absolute_difference_in_changes_between_members_as_percent_of_their_mean_size": 25.5}}}, {"quantity": "the mean weak-field Hall coefficient at 295 K, for equal relaxation times, in 1e-10 m³/C", "methods_and_checks": ["Plane-wave PAW DFT, on perfect crystals at zero pressure, some of which may really be disordered, or stable only at another pressure or temperature. The main method is r²SCAN. Every method takes the main one's 0 K lattice. The transport is semiclassical, and the scattering isn't calculated: all states are assumed to have equal times. The mean is a third of the Hall tensor's trace, and is negative for electrons. Our Hall coefficients missed their lab check, which was fixed beforehand for equal paths. In 15 nonmagnetic compounds at room temperature, two of them silicides and none an aluminide, the main method's differed from the measured ones by a median 59%, with one sign wrong, and 5 of 14 elements' signs were wrong too. For equal times the compounds' differed by 57%, with no sign wrong. With the phonons' own scattering they differed by 39%, with no sign wrong, in the 14 that gave a value. Most of the measurements are of films or were read off figures, and three doubtful ones were left out. Other studies of three of our worst misses, which we looked for only afterwards, differ from those used by up to tenfold and lie nearer to ours, so these figures may overstate our errors up to twofold."], "members": [{"member": "YPd3 (Pm-3m)", "r²SCAN": 0.831, "PBEsol": 0.998, "LAK": 1.04, "HSE06": 0.795, "r²SCAN with spin–orbit coupling": 0.88}, {"member": "Y3Pd4 (R-3)", "note": "In HSE06 the program warned of a possible lower state, with a gap or unpaired spins, though true metals can get that warning too. None was searched for. The mean Hall coefficient's sign depends on the scattering: r²SCAN's for equal paths is the opposite of that for equal times, and so may be wrong. In r²SCAN its bands' parts of the mean Hall coefficient for equal paths nearly cancel, so unequal scattering could change even its sign. In LAK the Hall tensor's terms change sharply with energy, which our row of energies may not resolve, so at 295 K it may be 10% off or more.", "r²SCAN": -0.921, "PBEsol": -0.767, "LAK": -1.46, "HSE06": -0.748, "r²SCAN with spin–orbit coupling": -1.05}, {"member": "YPd (Cmcm)", "note": "In HSE06 the program warned of a possible lower state, with a gap or unpaired spins, though true metals can get that warning too. None was searched for. The mean Hall coefficient's sign depends on the scattering: r²SCAN's for equal paths is the opposite of that for equal times and the phonons' own scattering in r²SCAN and RPBE, and so may be wrong. In r²SCAN its bands' parts of the mean Hall coefficient for equal paths nearly cancel, so unequal scattering could change even its sign. In r²SCAN its ρλ differs 2.6-fold between directions, so a polycrystal's Hall coefficient can lie far from this mean.", "r²SCAN": -0.311, "PBEsol": -0.118, "LAK": -0.329, "HSE06": -0.223, "r²SCAN with spin–orbit coupling": -0.303}, {"member": "Y3Pd2 (R-3)", "note": "In r²SCAN the search couldn't confirm that it has no lower, magnetic state. In HSE06 the program warned of a possible lower state, with a gap or unpaired spins, though true metals can get that warning too. None was searched for. In r²SCAN its bands' parts of the mean Hall coefficient for equal paths nearly cancel, so unequal scattering could change even its sign. In LAK the Hall tensor's terms change sharply with energy, which our row of energies may not resolve, so at 295 K it may be 10% off or more.", "r²SCAN": -2.72, "PBEsol": -2.1, "LAK": -2.8, "HSE06": -2.37, "r²SCAN with spin–orbit coupling": -2.04}], "agreement": {"margin": 0.05, "all methods": {"on_each_member's_sign": {"agree": 4, "disagree": 0}, "on_each_pair's_order": {"agree": 6, "disagree": 0}}, "PBEsol against r²SCAN": {"on_each_member's_sign": {"agree": 4, "disagree": 0}, "on_each_pair's_order": {"agree": 6, "disagree": 0}, "mean_difference": 0.284, "mean_absolute_difference_as_percent_of_the_mean_size": 23.7, "mean_absolute_difference_in_changes_between_members_as_percent_of_their_mean_size": 12.6}, "LAK against r²SCAN": {"on_each_member's_sign": {"agree": 4, "disagree": 0}, "on_each_pair's_order": {"agree": 6, "disagree": 0}, "mean_difference": -0.107, "mean_absolute_difference_as_percent_of_the_mean_size": 17.7, "mean_absolute_difference_in_changes_between_members_as_percent_of_their_mean_size": 20.5}, "HSE06 against r²SCAN": {"on_each_member's_sign": {"agree": 4, "disagree": 0}, "on_each_pair's_order": {"agree": 6, "disagree": 0}, "mean_difference": 0.144, "mean_absolute_difference_as_percent_of_the_mean_size": 13.5, "mean_absolute_difference_in_changes_between_members_as_percent_of_their_mean_size": 11.0}, "r²SCAN with spin–orbit coupling against r²SCAN": {"on_each_member's_sign": {"agree": 4, "disagree": 0}, "on_each_pair's_order": {"agree": 6, "disagree": 0}, "mean_difference": 0.152, "mean_absolute_difference_as_percent_of_the_mean_size": 18.1, "mean_absolute_difference_in_changes_between_members_as_percent_of_their_mean_size": 21.9}}}, {"quantity": "the mean weak-field Hall coefficient at 295 K, for the phonons' own scattering, in 1e-10 m³/C", "methods_and_checks": ["Plane-wave PAW DFT, on perfect crystals at zero pressure, some of which may really be disordered, or stable only at another pressure or temperature. The main method is r²SCAN. The linearised Boltzmann equation was solved at 295 K, at each functional's own 0 K lattice and without spin–orbit coupling, with harmonic phonons and their couplings from density-functional perturbation theory. It leaves out thermal expansion, anharmonicity, defects and all other scattering. The mean is a third of the Hall tensor's trace, and is negative for electrons. Our Hall coefficients missed their lab check, which was fixed beforehand for equal paths. In 15 nonmagnetic compounds at room temperature, two of them silicides and none an aluminide, the main method's differed from the measured ones by a median 59%, with one sign wrong, and 5 of 14 elements' signs were wrong too. For equal times the compounds' differed by 57%, with no sign wrong. With the phonons' own scattering they differed by 39%, with no sign wrong, in the 14 that gave a value. Most of the measurements are of films or were read off figures, and three doubtful ones were left out. Other studies of three of our worst misses, which we looked for only afterwards, differ from those used by up to tenfold and lie nearer to ours, so these figures may overstate our errors up to twofold."], "members": [{"member": "YPd3 (Pm-3m)", "r²SCAN": 1.71, "PBEsol": 0.769, "RPBE": 1.77}, {"member": "YPd (Cmcm)", "note": "In HSE06 the program warned of a possible lower state, with a gap or unpaired spins, though true metals can get that warning too. None was searched for. In r²SCAN its ρλ differs 2.6-fold between directions, so a polycrystal's Hall coefficient can lie far from this mean. With the phonons' scattering, the methods disagree on the mean Hall coefficient's sign.", "r²SCAN": -0.458, "PBEsol": 0.092, "RPBE": -0.363}], "agreement": {"margin": 0.05, "all methods": {"on_each_member's_sign": {"agree": 1, "disagree": 1}, "on_each_pair's_order": {"agree": 1, "disagree": 0}}, "PBEsol against r²SCAN": {"on_each_member's_sign": {"agree": 1, "disagree": 1}, "on_each_pair's_order": {"agree": 1, "disagree": 0}, "mean_difference": -0.195, "mean_absolute_difference_as_percent_of_the_mean_size": 68.8, "mean_absolute_difference_in_changes_between_members_as_percent_of_their_mean_size": 68.8}, "RPBE against r²SCAN": {"on_each_member's_sign": {"agree": 2, "disagree": 0}, "on_each_pair's_order": {"agree": 1, "disagree": 0}, "mean_difference": 0.0775, "mean_absolute_difference_as_percent_of_the_mean_size": 7.1, "mean_absolute_difference_in_changes_between_members_as_percent_of_their_mean_size": 1.6}}}, {"quantity": "the transverse magnetoresistance at 295 K, in 10 T and for a path of 10 nm, in %", "methods_and_checks": ["Plane-wave PAW DFT, on perfect crystals at zero pressure, some of which may really be disordered, or stable only at another pressure or temperature. The main method is r²SCAN. Every method takes the main one's 0 K lattice. The transport is semiclassical, and the scattering isn't calculated: all states are assumed to have equal paths. It's a mean over three axes at right angles, and has no lab check."], "members": [{"member": "YPd3 (Pm-3m)", "r²SCAN": 0.24, "PBEsol": 0.81, "LAK": 0.2, "HSE06": 0.2, "r²SCAN with spin–orbit coupling": 0.24}, {"member": "Y3Pd4 (R-3)", "note": "In HSE06 the program warned of a possible lower state, with a gap or unpaired spins, though true metals can get that warning too. None was searched for.", "r²SCAN": 3.1, "PBEsol": 3.2, "LAK": 3.0, "HSE06": 2.9, "r²SCAN with spin–orbit coupling": 2.8}, {"member": "YPd (Cmcm)", "note": "In HSE06 the program warned of a possible lower state, with a gap or unpaired spins, though true metals can get that warning too. None was searched for.", "r²SCAN": 0.6, "PBEsol": 0.63, "LAK": 0.61, "HSE06": 0.55, "r²SCAN with spin–orbit coupling": 0.96}, {"member": "Y3Pd2 (R-3)", "note": "In r²SCAN the search couldn't confirm that it has no lower, magnetic state. In HSE06 the program warned of a possible lower state, with a gap or unpaired spins, though true metals can get that warning too. None was searched for.", "r²SCAN": 5.1, "PBEsol": 5.1, "LAK": 5.1, "HSE06": 4.8, "r²SCAN with spin–orbit coupling": 4.5}], "agreement": {"margin": 0.01, "all methods": {"on_each_member's_sign": {"agree": 4, "disagree": 0}, "on_each_pair's_order": {"agree": 5, "disagree": 1}}, "PBEsol against r²SCAN": {"on_each_member's_sign": {"agree": 4, "disagree": 0}, "on_each_pair's_order": {"agree": 5, "disagree": 1}, "mean_difference": 0.175, "mean_absolute_difference_as_percent_of_the_mean_size": 7.7, "mean_absolute_difference_in_changes_between_members_as_percent_of_their_mean_size": 10.4}, "LAK against r²SCAN": {"on_each_member's_sign": {"agree": 4, "disagree": 0}, "on_each_pair's_order": {"agree": 6, "disagree": 0}, "mean_difference": -0.0325, "mean_absolute_difference_as_percent_of_the_mean_size": 1.7, "mean_absolute_difference_in_changes_between_members_as_percent_of_their_mean_size": 2.2}, "HSE06 against r²SCAN": {"on_each_member's_sign": {"agree": 4, "disagree": 0}, "on_each_pair's_order": {"agree": 6, "disagree": 0}, "mean_difference": -0.147, "mean_absolute_difference_as_percent_of_the_mean_size": 6.5, "mean_absolute_difference_in_changes_between_members_as_percent_of_their_mean_size": 5.4}, "r²SCAN with spin–orbit coupling against r²SCAN": {"on_each_member's_sign": {"agree": 4, "disagree": 0}, "on_each_pair's_order": {"agree": 6, "disagree": 0}, "mean_difference": -0.135, "mean_absolute_difference_as_percent_of_the_mean_size": 13.9, "mean_absolute_difference_in_changes_between_members_as_percent_of_their_mean_size": 18.6}}}]}